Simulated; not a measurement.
{"formula": "NiGeF6", "space_group": "R-3", "property": "lattice thermal conductivity", "of": {"temperature_K": 600}, "method": {"name": "the phonons' Boltzmann equation with three-phonon, four-phonon and isotope scattering but none by spins, and wave-like tunnelling between branches, on forces from r²SCAN+U", "program": "The DFT code, phono3py 4.13 and FourPhonon 1.3, with our own scripts for the force constants", "known_error": "In our test of r²SCAN near 300 K on 7 crystals with such strongly damped phonons, it was typically a factor of 1.4 from the measured value, and mostly too low. None of those was a metal or a magnet, or held hydrogen."}, "notes": ["The crystal is taken as perfectly ordered, and any mixing of its elements on one kind of site, as in a solid solution, would usually lower the conductivity, and greatly if their masses differ widely.", "The conductivity is a mean over directions, for the perfect lattice as it is at 0 K, whether or not that survives to this temperature.", "The force constants were fitted to the forces in 84 randomly displaced supercells, with Born charges found by perturbation theory with PBEsol+U, on the crystal as relaxed in that, with a U of 6.2 eV on Ni.", "The forces are those of the antiferromagnetic state that was calculated, at 0 K. Heat that the spins carry is left out, and so is their scattering of phonons. That scattering would lower the lattice's part, above all where the spins are disordered. In our test at 300 K, MnF₂, MnO and MnTe, and NiO and Fe₂O₃ with a U, came out at 0.7 to 1.4 times their measured conductivities, but Cr₂O₃ at 3.4 times.", "The strongest bonds set the cubic forces' share, which says little of a loosely held atom.", "The carriers' medians are weighted by the heat that each mode carries, and that of the free path needn't be the product of the other two. These medians follow whichever modes still carry the heat, so more scattering can raise them.", "Branches are counted from the lowest at each wavevector.", "The phonons' mesh has 1,089 wavevectors, and a listed mode's share of the heat is that of all its equivalent wavevectors together. The modes nearest Γ also stand for the longer waves that the mesh misses, so their shares, and those of the lowest frequencies, depend on the mesh. The four-phonon rates are sampled at random, so the lifetime and share of a mode that is scattered mostly that way can be far off.", "Tunnelling between branches is in the conductivity, and is left out of the shares of the heat and of the medians.", "The heat capacity and the diffusivity too are the vibrations' alone.", "Wavevectors q are in the reciprocal axes of the conventional cell.", "The remaining notes are on the crystal's structure and ground state.", "In our tests on five chlorides and bromides, the gap in r²SCAN with a U was up to 1.5 eV too narrow. We have tested no fluoride, whose gap may be several eV too narrow.", "r²SCAN+U can choose the wrong magnetic order, or give one to a crystal that really has none."], "caution": "Some of these results are doubtful; see the notes after them.", "values": {"conductivity_W_per_m_K": 4.3, "conductivity_by_axis_W_per_m_K": {"a": 3.8, "b": 3.8, "c": 5.1}, "isotopically_pure_conductivity_W_per_m_K": 4.3, "conductivity_in_100_nm_grains_W_per_m_K": 3.6, "conductivity_by_axis_within_one_100_nm_grain_W_per_m_K": {"a": 3.2, "b": 3.2, "c": 4.3}, "frequency_below_which_heat_is_carried_in_100_nm_grains_cm-1": {"50%": 76, "90%": 201}, "percent_of_heat_by_the_lowest_three_branches_in_100_nm_grains": 84, "lattice_thermal_diffusivity_mm2_per_s": 1.3, "isochoric_heat_capacity_MJ_per_m3_K": 3.38, "heat_carriers": {"median_free_path_nm": 12, "median_speed_km_per_s": 3.3, "median_lifetime_ps": 3.7, "percent_of_heat_capacity_that_carries_half_the_heat": 1.6}, "frequency_below_which_heat_is_carried_cm-1": {"50%": 70, "90%": 174}, "percent_of_heat_by_frequency_cm-1": {"0 to 50": 33, "50 to 100": 44, "100 to 150": 11, "150 to 200": 4, "200 to 250": 2, "250 to 300": 1, "300 to 350": 2, "over 350": 4}, "percent_of_heat_by_branch": {"1": 40, "2": 31, "3": 16, "4": 1, "5": 1, "6": 2, "7 to 24": 9}, "modes_that_carry_the_most_heat": [{"branch": 1, "at": "q = (1/11, 0, 0)", "equivalent_wavevectors": 6, "frequency_cm-1": 20, "speed_km_per_s": 4.1, "lifetime_ps": 32, "percent_of_heat": 5.7}, {"branch": 2, "at": "q = (1/11, 0, 0)", "equivalent_wavevectors": 6, "frequency_cm-1": 24, "speed_km_per_s": 4.8, "lifetime_ps": 15, "percent_of_heat": 3.8}, {"branch": 3, "at": "q = (1/11, 0, 0)", "equivalent_wavevectors": 6, "frequency_cm-1": 33, "speed_km_per_s": 5.5, "lifetime_ps": 8.1, "percent_of_heat": 2.6}, {"branch": 2, "at": "q = (0, 1/11, 1/3)", "equivalent_wavevectors": 6, "frequency_cm-1": 32, "speed_km_per_s": 3.9, "lifetime_ps": 13, "percent_of_heat": 2.2}, {"branch": 1, "at": "q = (0, 1/11, 1/3)", "equivalent_wavevectors": 6, "frequency_cm-1": 27, "speed_km_per_s": 2.8, "lifetime_ps": 20, "percent_of_heat": 1.8}, {"branch": 1, "at": "q = (1/11, 0, 1/3)", "equivalent_wavevectors": 6, "frequency_cm-1": 25, "speed_km_per_s": 2.3, "lifetime_ps": 25, "percent_of_heat": 1.4}, {"branch": 1, "at": "q = (2/11, 0, 0)", "equivalent_wavevectors": 6, "frequency_cm-1": 40, "speed_km_per_s": 4.0, "lifetime_ps": 9.9, "percent_of_heat": 1.3}, {"branch": 1, "at": "q = (1/11, 1/11, 0)", "equivalent_wavevectors": 6, "frequency_cm-1": 29, "speed_km_per_s": 2.6, "lifetime_ps": 21, "percent_of_heat": 1.3}], "heat_capacity_weighted_anharmonic_linewidth_percent_of_frequency": 4.7, "cubic_forces_at_classical_thermal_displacements_percent_of_harmonic": 23, "four_phonon_percent_of_heat_carrying_phonons_scattering": 18, "tunnelling_percent_of_conductivity": 11}, "structure": {"cell": {"a": 4.914, "c": 13.203}, "sites": [["Ni", "3a", 0, 0, 0], ["Ge", "3b", 0, 0, 0.5], ["F", "18f", 0.0212, 0.382, 0.2454]], "relaxed_in": "r²SCAN+U (U = 2.4 eV on Ni)", "starting_structure": "a calculated one, made by putting other elements into a structure from the Materials Project or the Crystallography Open Database and relaxing it with the learned potential PET-OMat"}, "ground_state": {"method": "r²SCAN+U", "program": "dft", "energy_above_hull_meV_per_atom": 0, "magnetic_order": "antiferromagnetic"}, "notes_on_the_results": {"notes": ["The conductivity would be 20% higher without four-phonon scattering, and unchanged in the relaxation-time approximation.", "Our own correction for the longest sound waves, which phono3py's mesh samples poorly, gives 9% of the conductivity.", "The grains' walls are taken to scatter every phonon. The conductivity in grains includes 0.49 W/(m K) of tunnelling, which was calculated again with the walls' scattering added to the modes' widths. The values by axis within one grain include tunnelling.", "Tunnelling isn't calculated again for the mean values without four-phonon scattering and with one isotope of each element, but is held at 0.49 W/(m K).", "By the fitted force constants, the lowest optical mode at Γ is 142 cm⁻¹, with 100% of its kinetic energy on F; and the lowest mode of the waves that double the cell, at q = (0, 1/2, 1), is 83 cm⁻¹, with 39% of its kinetic energy on F, 33% on Ge and 28% on Ni. A mode can be low because its atoms are heavy, so these shares needn't show which atom is held most loosely.", "At 600 K its phonons are strongly damped. Heat then also shifts their frequencies, which is left out, and can change the value by a third or more.", "A separate calculation of its harmonic spectrum, by frozen waves, found no imaginary mode at its own wavevectors."]}, "run_times": {"this_property": ["Drawing of randomly displaced supercells: 2 s on 4 vCPUs (AMD EPYC).", "r²SCAN+U single point, 88 runs (spin-polarised): from 11 s (48 atoms, 6 k-points) to 39 s (80 atoms, 2×2×2 k-mesh) on 16 vCPUs (AMD EPYC), summing to 31 min.", "PBEsol+U single point (16 atoms, 50 k-points, spin-polarised): 8 s on 4 vCPUs (AMD EPYC).", "PBEsol+U single point (16 atoms, 242 k-points, spin-polarised): 9 s on 16 vCPUs (AMD EPYC).", "PBEsol+U relaxation (16 atoms, 50 k-points, spin-polarised, 7 steps): 14 s on 4 vCPUs (AMD EPYC).", "PBEsol+U single point with band energies, 2 runs (16 atoms, 242 k-points, spin-polarised): 9 s (bands at 50 k-points) and 13 s (bands at 79 k-points) on 16 vCPUs (AMD EPYC).", "PBEsol+U DFPT permittivity and Born charges with their ground state (16 atoms, 50 k-points, further k-points of its own for the field's response, spin-polarised): 18 s on 16 vCPUs (AMD EPYC).", "phono3py and FourPhonon, phonon Boltzmann transport with three-phonon scattering and randomly sampled four-phonon processes, after a fit of force constants to given forces (8 atoms, 1,089 three-phonon q-points): 3.4 min on 16 vCPUs (AMD EPYC).", "Together these used 9.5 vCPU-hours."]}}